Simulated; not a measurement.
{"material": "P-3m1 Ta₂C(10-10) on P4₂/nmc Nb₄O₅(101)", "family": "joints between two conductors", "design": {"substrate": "Nb4O5", "film": "Ta2C", "fit": 1}, "method": "One abrupt interface between two stoichiometric slabs in vacuum, at 0 K, with the film strained to the substrate. Indices are on the axes of each space group's standard setting. Each crystal was relaxed beforehand in r²SCAN+rVV10 in VASP. The learned potential PET-MAD ranked its faces and endings, and with D3 chose the arrangement, and but for magnetic metals and some other magnets set the film's thinning and inner displacements and each slab's far face, which DFT holds as they are. r²SCAN+rVV10 in our DFT code (PAW, 480 eV, dipole correction) relaxed up to 6 Å on each side of the interface, and the same atoms of each slab alone, for up to three pairs of endings. The values are those of the pair with the highest work of separation less the cost of its two cuts, which is the potential's less what the bare slabs gain in DFT.", "check_against_measurements": {"summary": "The works were compared with published values for 30 pairs. The 6 pairs of solid elements, whose values rest on estimated surface energies, were 0.27 J/m² off (root mean square), but the 24 of a metal on a carbide, nitride or boride, mostly measured as liquid drops and then raised by 28% (the median by which the solid metals' calculated surface energies exceed their liquids' measured surface tensions), were 1.3 J/m² too high on average, and their differences hardly beat predicting none (1.15 against 1.26 J/m²). The work functions of 41 faces, nearly all of elements, were 0.31 eV off, and 0.11 eV too low on average. Works between other compounds, and the distance, are unchecked. About a fifth of the library was added after this comparison: most of its magnets, ordered alloys and semimetals, every crystal of over 24 atoms, and those with Pr, Nd or a noble gas.", "properties": {"work of separation": {"bar": "missed, with an error in a change of 1.18 J/m², against a bar of 0.45 and 1.44 for predicting no change", "least_change_taken_as_resolved": "1.45 J/m²"}, "contact potential": {"bar": "missed, with an error in a change of 0.41 eV, against a bar of 0.30 and 0.82 for predicting no change", "least_change_taken_as_resolved": "0.45 eV"}}}, "warnings": ["Nothing tests how far the two crystals would react in time, or whether this interface could be grown. Other faces, endings or oxygen contents can give very different values."], "caution": "Some of these results are doubtful; see the notes after them.", "substrate": {"formula": "Nb4O5", "space_group": "P4_2/nmc", "lattice_lengths_A": [6.645, 6.645, 4.8], "face": "(101)", "cells_in_the_ending": 1, "outer_planes_before_relaxing": "Nb, O₄ at 0.8 Å, Nb₂ at 1.1 Å, Nb at 1.6 Å (the cut goes through a plane of Nb₂, and leaves it partly filled, with Nb)", "on_the_relaxed_bare_face": "each element's outermost atom lies at a depth of 0.0 Å for Nb and 0.4 Å for O", "bare_work_function_eV": 3.28}, "film": {"formula": "Ta2C", "space_group": "P-3m1", "lattice_lengths_A": [3.103, 3.103, 4.935], "face": "(10-10)", "cells_in_the_ending": 1, "outer_planes_before_relaxing": "Ta, C at 0.9 Å, Ta at 1.8 Å, Ta at 2.7 Å", "on_the_relaxed_bare_face": "each element's outermost atom lies at a depth of 0.0 Å for Ta and 0.6 Å for C", "note": "The lattice lengths are the unstrained crystal's, and the bare levels the strained film's.", "bare_work_function_eV": 3.85}, "fit": "7 cells of Ta₂C(10-10) on 2 of Nb₄O₅(101), with [1-21-1] along [1-1-1], in 108.9 Å² and 213 atoms; the film is strained by +2.4% and −0.8% in the plane and −0.7% along its normal", "values": {"work_of_separation_J_per_m2": 3.79, "shortest_distance_across_A": 2.06, "contact_potential_eV": 0.57}, "standard_errors": {}, "definitions": {"work_of_separation_J_per_m2": "The energy to part the interface into two relaxed slabs, with the film still strained.", "shortest_distance_across_A": "The shortest distance between an atom of the substrate and one of the film.", "contact_potential_eV": "The film's work function less the substrate's, on the bare faces that join."}, "search": ["the learned potential PET-MAD, with D3's dispersion, relaxed 96 placings of 6 pairs of endings, and has a work of separation of 3.98 J/m² for this one", "Nb₄O₅ ends, before relaxing and in one cell of its face, in Nb, O₄ at 0.8 Å, Nb₂ at 1.1 Å, Nb at 1.6 Å (the cut goes through a plane of Nb₂, and leaves it partly filled, with Nb)", "Ta₂C ends, before relaxing and in one cell of its face, in Ta, C at 0.9 Å, Ta at 1.8 Å, Ta at 2.7 Å"], "other_endings": ["in the same DFT with Nb₄O₅ ending in O, Nb at 0.4 Å, Nb₂ at 0.8 Å, O₄ at 1.1 Å (the cut goes through a plane of O₂, and leaves it partly filled, with O), which ranks 0.19 J/m² behind: contact potential +0.19 eV and work of separation 3.46 J/m², with a bare work function of 3.66 eV for Nb₄O₅ and Ta–O nearest across (its joined cell's furthest atom, of Nb, moved 1.55 Å; less sure, for a rearranged joined cell and a rearranged bare slab)", "in the same DFT with Ta₂C ending in C, Ta at 0.9 Å, Ta at 1.8 Å, C at 2.7 Å, which ranks 0.22 J/m² behind: contact potential +2.29 eV and work of separation 3.94 J/m², with a bare work function of 5.57 eV for Ta₂C and Ta–O nearest across (its joined cell's furthest atom, of O, moved 2.21 Å; less sure, for a rearranged joined cell and the start of a reaction or of mixing)"], "bonding": "shortest distance across 2.06 Å (Ta–O, the film's atom first); contacts within 1.17 times their covalent radii and 0.7 Å of both atoms' shortest: Ta–O 10.1 per nm² at 2.06–2.18 Å, C–Nb 3.7 per nm² at 2.10–2.25 Å, Ta–Nb 1.8 per nm² at 2.73–2.75 Å", "structure": {"cell_A": [[6.645, 8.197, 0.0], [-6.645, 8.197, 0.0], [0.0, 0.0, 38.4]], "symbols": "Nb O O O O Nb Nb Nb O O Nb Nb Nb O O O O Nb Nb O O O O Nb Nb Nb O O Nb Nb Nb O O O O Nb Nb O O O O Nb Nb Nb O O Nb Nb Nb O O O O Nb Nb O O O O Nb Nb Nb O O Nb Nb Nb O O O O Nb Nb O O O O Nb Nb Nb O O Nb Nb Nb O O O O Nb Nb O O O O Nb Nb Nb O O Nb Nb Nb O O O O Nb Ta C Ta Ta C Ta Ta C Ta Ta C Ta Ta C Ta Ta C Ta Ta C Ta Ta C Ta Ta C Ta Ta C Ta Ta C Ta Ta C Ta Ta C Ta Ta C Ta Ta C Ta Ta C Ta Ta C Ta Ta C Ta Ta C Ta Ta C Ta Ta C Ta Ta C Ta Ta C Ta Ta C Ta Ta C Ta Ta C Ta Ta C Ta Ta C Ta Ta C Ta Ta C Ta Ta C Ta Ta C Ta Ta C Ta Ta C Ta Ta C Ta", "substrate_atoms": 108, "positions_from_the_learned_potential_A": [[-3.32, 11.9, 7.05], [-1.74, 10.92, 7.44], [5.12, 6.93, 7.54], [1.53, 6.92, 7.54], [1.74, 2.72, 7.44], [-5.34, 8.87, 8.03], [-1.3, 8.88, 8.03], [3.33, 6.14, 8.27], [0.0, 4.32, 8.85], [-3.32, 8.6, 8.4], [0.0, 6.44, 8.91], [1.86, 3.69, 9.38], [-1.85, 11.89, 9.38], [-1.43, 9.93, 9.82], [-1.94, 13.99, 9.76], [1.94, 5.8, 9.76], [-5.21, 9.93, 9.82], [0.0, 0.4, 10.6], [-3.32, 9.37, 10.63], [4.74, 8.07, 11.42], [-1.44, 12.18, 11.42], [1.44, 3.98, 11.42], [1.91, 8.07, 11.42], [1.37, 6.09, 11.74], [-1.36, 14.28, 11.74], [-3.32, 11.53, 12.19], [-0.0, 1.41, 12.54], [3.32, 5.5, 12.54], [-0.02, 3.54, 12.82], [-4.68, 9.03, 13.35], [-1.94, 9.05, 13.33], [5.21, 6.99, 13.69], [-1.86, 11.18, 13.66], [1.88, 2.96, 13.63], [1.45, 6.98, 13.65], [-0.06, 5.7, 14.35], [3.33, 6.41, 14.5], [-1.85, 13.26, 15.24], [-1.41, 9.35, 15.25], [-5.15, 9.4, 15.38], [1.72, 5.29, 15.38], [1.26, 3.27, 15.55], [-1.33, 11.44, 15.68], [-3.19, 8.9, 16.03], [0.44, 5.57, 17.6], [-2.13, 10.44, 17.31], [0.02, 0.79, 16.8], [2.52, 5.11, 18.32], [-1.43, 14.47, 18.2], [-0.72, 12.6, 17.76], [-0.43, 7.94, 17.48], [-4.62, 8.72, 17.62], [1.74, 3.27, 17.51], [-0.19, 3.65, 18.3], [3.33, 11.9, 7.05], [-1.74, 2.72, 7.44], [-1.53, 6.93, 7.54], [-5.11, 6.92, 7.54], [1.74, 10.91, 7.44], [1.3, 8.87, 8.03], [5.35, 8.88, 8.03], [-3.32, 6.14, 8.27], [0.0, 12.52, 8.85], [3.33, 8.6, 8.4], [0.0, 14.64, 8.91], [1.86, 11.89, 9.38], [-1.85, 3.69, 9.38], [5.22, 9.93, 9.82], [-1.94, 5.79, 9.76], [1.94, 13.99, 9.76], [1.43, 9.93, 9.82], [0.0, 8.6, 10.6], [3.32, 9.37, 10.63], [-1.91, 8.07, 11.42], [-1.44, 3.99, 11.42], [1.44, 12.18, 11.42], [-4.74, 8.07, 11.42], [1.37, 14.28, 11.74], [-1.36, 6.09, 11.74], [3.32, 11.53, 12.19], [0.0, 9.6, 12.54], [-3.32, 5.5, 12.54], [0.02, 11.78, 12.88], [1.97, 8.97, 13.38], [4.67, 8.97, 13.36], [-1.46, 7.06, 13.62], [-1.88, 2.88, 13.63], [1.9, 11.06, 13.68], [-5.25, 7.06, 13.71], [-0.0, 13.95, 14.57], [-3.37, 6.55, 14.5], [-1.94, 5.21, 15.15], [5.3, 9.26, 15.35], [1.41, 9.08, 15.57], [1.85, 13.52, 15.64], [1.37, 11.54, 15.56], [-1.43, 3.28, 15.6], [3.37, 8.82, 16.08], [-0.03, 15.12, 16.6], [3.33, 10.8, 16.01], [1.32, 7.12, 16.53], [-4.55, 6.7, 17.31], [-1.69, 6.42, 16.83], [-1.93, 4.38, 17.48], [4.54, 8.49, 17.84], [3.39, 6.63, 16.6], [1.42, 11.23, 17.55], [0.65, 9.55, 18.22], [-0.79, 8.9, 31.35], [0.14, 10.68, 30.81], [0.13, 6.57, 29.91], [0.61, 9.51, 28.88], [-1.32, 10.17, 28.08], [-1.33, 6.07, 27.2], [-0.85, 8.98, 26.28], [0.1, 10.76, 25.39], [0.09, 6.69, 24.5], [0.57, 9.59, 23.59], [-1.33, 10.2, 22.7], [-1.37, 6.12, 21.82], [-0.93, 9.08, 20.9], [0.07, 10.74, 19.96], [0.03, 6.76, 19.27], [1.11, 4.22, 31.35], [2.04, 5.99, 30.81], [-4.61, 10.08, 29.91], [2.51, 4.83, 28.88], [0.57, 5.49, 28.08], [0.57, 1.39, 27.2], [1.05, 4.3, 26.28], [1.99, 6.08, 25.39], [-4.66, 10.2, 24.5], [2.48, 4.9, 23.61], [0.56, 5.5, 22.73], [0.58, 1.46, 21.91], [1.05, 4.33, 20.96], [1.98, 6.17, 20.06], [-4.64, 10.13, 19.16], [-3.63, 7.73, 31.35], [-2.71, 9.51, 30.81], [-2.72, 5.4, 29.91], [-2.24, 8.34, 28.88], [-4.17, 9.0, 28.08], [2.46, 13.1, 27.2], [-3.69, 7.81, 26.28], [-2.75, 9.59, 25.39], [-2.76, 5.52, 24.5], [-2.26, 8.42, 23.59], [-4.15, 9.01, 22.69], [2.42, 13.15, 21.83], [-3.71, 7.89, 20.85], [-2.78, 9.62, 20.0], [-2.78, 5.36, 19.16], [-1.74, 3.05, 31.35], [-0.81, 4.82, 30.81], [5.83, 8.91, 29.91], [-0.34, 3.65, 28.88], [-2.27, 4.31, 28.08], [4.36, 8.42, 27.2], [-1.79, 3.13, 26.28], [-0.85, 4.91, 25.39], [5.78, 9.03, 24.5], [-0.39, 3.73, 23.61], [-2.3, 4.33, 22.72], [4.36, 8.45, 21.86], [-1.86, 3.18, 20.93], [-0.85, 4.9, 20.07], [5.78, 9.12, 19.38], [0.16, 14.76, 31.35], [-5.55, 8.34, 30.81], [1.08, 12.42, 29.91], [-5.09, 7.17, 28.88], [6.27, 7.83, 28.08], [-0.38, 11.93, 27.2], [0.1, 14.84, 26.28], [-5.6, 8.42, 25.39], [1.04, 12.54, 24.5], [-5.1, 7.24, 23.59], [6.28, 7.83, 22.71], [-0.4, 11.96, 21.79], [0.14, 14.91, 20.86], [-5.62, 8.49, 20.1], [1.0, 12.49, 19.1], [2.06, 10.07, 31.35], [2.99, 11.85, 30.81], [2.98, 7.74, 29.91], [3.46, 10.68, 28.88], [1.52, 11.34, 28.08], [1.52, 7.24, 27.2], [2.0, 10.16, 26.28], [2.94, 11.94, 25.39], [2.93, 7.86, 24.5], [3.41, 10.75, 23.6], [1.51, 11.36, 22.69], [1.5, 7.28, 21.87], [2.0, 10.21, 20.88], [2.91, 11.92, 20.02], [2.91, 7.97, 19.19], [3.96, 5.39, 31.35], [4.89, 7.17, 30.81], [-1.77, 11.25, 29.91], [-1.29, 14.19, 28.88], [3.42, 6.66, 28.08], [-3.23, 10.76, 27.2], [3.9, 5.47, 26.28], [4.84, 7.25, 25.39], [-1.81, 11.37, 24.5], [-1.31, 14.27, 23.6], [3.42, 6.67, 22.73], [-3.25, 10.82, 21.83], [3.91, 5.51, 20.92], [4.84, 7.27, 20.09], [-1.82, 11.38, 19.09]], "relaxed_positions_A": [[-3.32, 11.9, 7.05], [-1.74, 10.92, 7.44], [5.12, 6.93, 7.54], [1.53, 6.92, 7.54], [1.74, 2.72, 7.44], [-5.34, 8.87, 8.03], [-1.3, 8.88, 8.03], [3.33, 6.14, 8.27], [0.0, 4.32, 8.85], [-3.32, 8.6, 8.4], [0.0, 6.44, 8.91], [1.86, 3.69, 9.38], [-1.85, 11.89, 9.38], [-1.43, 9.93, 9.82], [-1.94, 13.99, 9.76], [1.94, 5.8, 9.76], [-5.21, 9.93, 9.82], [0.0, 0.4, 10.6], [-3.32, 9.37, 10.63], [4.74, 8.07, 11.42], [-1.44, 12.18, 11.42], [1.44, 3.98, 11.42], [1.91, 8.07, 11.42], [1.37, 6.09, 11.74], [-1.36, 14.28, 11.74], [-3.32, 11.53, 12.19], [0.0, 1.41, 12.54], [3.32, 5.5, 12.54], [-0.02, 3.6, 12.84], [-4.69, 9.04, 13.34], [-1.96, 9.05, 13.31], [5.2, 7.02, 13.71], [-1.86, 11.16, 13.65], [1.87, 2.98, 13.63], [1.45, 7.02, 13.66], [-0.04, 5.73, 14.38], [3.35, 6.42, 14.48], [-1.86, 13.22, 15.21], [-1.44, 9.35, 15.23], [-5.17, 9.44, 15.36], [1.79, 5.3, 15.36], [1.33, 3.31, 15.54], [-1.28, 11.42, 15.71], [-3.2, 8.85, 15.98], [0.62, 5.55, 17.67], [-1.51, 10.33, 17.48], [0.04, 0.76, 16.8], [2.51, 4.99, 18.49], [-1.39, 14.56, 18.18], [-0.71, 12.7, 17.81], [-0.45, 7.85, 17.48], [-4.61, 8.78, 17.58], [1.78, 3.25, 17.5], [-0.17, 3.68, 18.33], [3.33, 11.9, 7.05], [-1.74, 2.72, 7.44], [-1.53, 6.93, 7.54], [-5.11, 6.92, 7.54], [1.74, 10.91, 7.44], [1.3, 8.87, 8.03], [5.35, 8.88, 8.03], [-3.32, 6.14, 8.27], [0.0, 12.52, 8.85], [3.33, 8.6, 8.4], [0.0, 14.64, 8.91], [1.86, 11.89, 9.38], [-1.85, 3.69, 9.38], [5.22, 9.93, 9.82], [-1.94, 5.79, 9.76], [1.94, 13.99, 9.76], [1.43, 9.93, 9.82], [0.0, 8.6, 10.6], [3.32, 9.37, 10.63], [-1.91, 8.07, 11.42], [-1.44, 3.99, 11.42], [1.44, 12.18, 11.42], [-4.74, 8.07, 11.42], [1.37, 14.28, 11.74], [-1.36, 6.09, 11.74], [3.32, 11.53, 12.19], [0.0, 9.6, 12.54], [-3.32, 5.5, 12.54], [0.01, 11.78, 12.88], [1.96, 8.99, 13.38], [4.68, 9.0, 13.35], [-1.46, 7.05, 13.61], [-1.88, 2.91, 13.65], [1.89, 11.1, 13.68], [-5.26, 7.08, 13.7], [-0.03, 13.94, 14.55], [-3.37, 6.58, 14.5], [-1.94, 5.21, 15.16], [5.29, 9.28, 15.36], [1.44, 9.17, 15.47], [1.83, 13.56, 15.57], [1.37, 11.57, 15.58], [-1.4, 3.31, 15.62], [3.34, 8.94, 16.13], [-0.1, 15.13, 16.54], [3.35, 10.89, 16.07], [1.42, 7.2, 16.63], [-4.62, 6.7, 17.34], [-1.74, 6.44, 16.86], [-1.88, 4.4, 17.49], [4.55, 8.55, 17.87], [3.65, 6.82, 16.41], [1.32, 11.18, 17.56], [0.36, 9.59, 18.25], [-0.75, 8.93, 31.41], [0.18, 10.7, 30.87], [0.17, 6.59, 29.97], [0.65, 9.53, 28.94], [-1.28, 10.19, 28.14], [-1.29, 6.1, 27.25], [-0.8, 9.01, 26.33], [0.14, 10.79, 25.44], [0.13, 6.71, 24.55], [0.6, 9.63, 23.63], [-1.3, 10.23, 22.74], [-1.34, 6.13, 21.85], [-0.88, 9.08, 20.94], [0.09, 10.81, 20.03], [0.08, 6.76, 19.29], [1.15, 4.24, 31.41], [2.08, 6.02, 30.87], [-4.57, 10.1, 29.97], [2.55, 4.85, 28.94], [0.62, 5.51, 28.14], [0.61, 1.41, 27.25], [1.09, 4.32, 26.33], [2.03, 6.1, 25.44], [-4.62, 10.22, 24.55], [2.5, 4.94, 23.66], [0.58, 5.54, 22.77], [0.62, 1.48, 21.94], [1.07, 4.34, 21.0], [2.0, 6.18, 20.15], [-4.58, 10.15, 19.16], [-3.59, 7.76, 31.41], [-2.66, 9.53, 30.87], [-2.68, 5.42, 29.97], [-2.2, 8.36, 28.94], [-4.13, 9.02, 28.14], [2.51, 13.12, 27.25], [-3.65, 7.84, 26.33], [-2.71, 9.62, 25.44], [-2.72, 5.54, 24.55], [-2.23, 8.45, 23.64], [-4.12, 9.04, 22.73], [2.45, 13.17, 21.86], [-3.65, 7.9, 20.89], [-2.75, 9.66, 20.05], [-2.77, 5.35, 19.16], [-1.7, 3.07, 31.41], [-0.77, 4.85, 30.87], [5.87, 8.93, 29.97], [-0.3, 3.68, 28.94], [-2.23, 4.34, 28.14], [4.4, 8.44, 27.25], [-1.75, 3.15, 26.33], [-0.81, 4.93, 25.44], [5.82, 9.05, 24.55], [-0.35, 3.77, 23.64], [-2.27, 4.36, 22.75], [4.39, 8.48, 21.88], [-1.83, 3.18, 20.95], [-0.83, 4.92, 20.08], [5.82, 9.18, 19.38], [0.2, 14.78, 31.41], [-5.51, 8.36, 30.87], [1.12, 12.44, 29.97], [-5.04, 7.19, 28.94], [6.31, 7.85, 28.14], [-0.34, 11.95, 27.25], [0.14, 14.86, 26.33], [-5.56, 8.45, 25.44], [1.08, 12.57, 24.55], [-5.07, 7.28, 23.63], [6.32, 7.87, 22.75], [-0.36, 11.99, 21.83], [0.19, 14.94, 20.87], [-5.54, 8.53, 20.13], [1.02, 12.54, 19.09], [2.1, 10.1, 31.41], [3.03, 11.87, 30.87], [3.02, 7.76, 29.97], [3.5, 10.7, 28.94], [1.56, 11.36, 28.14], [1.56, 7.27, 27.25], [2.04, 10.18, 26.33], [2.98, 11.96, 25.44], [2.98, 7.88, 24.55], [3.45, 10.79, 23.63], [1.54, 11.38, 22.73], [1.54, 7.3, 21.91], [2.02, 10.22, 20.9], [2.92, 11.93, 20.02], [2.94, 7.95, 19.19], [4.0, 5.41, 31.41], [4.93, 7.19, 30.87], [-1.73, 11.27, 29.97], [-1.25, 14.22, 28.94], [3.46, 6.68, 28.14], [-3.19, 10.78, 27.25], [3.94, 5.49, 26.33], [4.88, 7.27, 25.44], [-1.77, 11.4, 24.55], [-1.26, 14.31, 23.64], [3.45, 6.71, 22.78], [-3.2, 10.87, 21.88], [3.93, 5.57, 21.0], [4.88, 7.31, 20.11], [-1.8, 11.48, 19.18]], "largest_force_eV_per_A": 0.082}, "notes_on_the_results": {"warnings": ["The joined cell has rearranged, moving an atom of O in Nb₄O₅ by 2.6 Å, and another search could end elsewhere.", "The crystals have begun to react or mix, and the values include that. These atoms have lost at least half of their shortest bonds to their own crystal, and are bonded to the other: 1 Nb of Nb₄O₅ (from O to C)."]}, "run_times": ["structure search with the learned potential PET-MAD and D3 (213 atoms): 843 s on 16 vCPUs (Intel Xeon).", "r²SCAN+rVV10 relaxation of a slab in our DFT code, 7 runs (105 to 213 atoms): 85 to 1,679 s each on 16 vCPUs (AMD EPYC, Intel Xeon).", "r²SCAN+rVV10 single point of a slab in our DFT code, 3 runs (213 atoms): 473 to 855 s each on 60 vCPUs (Intel Xeon).", "r²SCAN+rVV10 single point of a slab in our DFT code, 4 runs (105 to 108 atoms): 79 to 200 s each on 16 vCPUs (AMD EPYC, Intel Xeon)."]}